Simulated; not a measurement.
{"material": "amorphous SiO₂/largely crystalline HfO₂ with an oxide layer of 50% La and 50% Sc", "family": "dipole layers between amorphous silica and largely crystalline hafnia", "design": {"dopant": "La", "codopant": "Sc", "share": 50}, "added_cations_1e14_per_cm2": {"La": 3.63, "Sc": 3.63}, "method": "Learned potentials made this structure. NEP89 quenched the two films, and PET-MAD relaxed them, and then, with every mass set to 25 u, melted the middle of the stack at 5000 K, held it at 3200 K for 4.5 ps, cooled it to 1400 K in 9 ps and then to 100 K, and relaxed it. r²SCAN at 500 eV (PAW, Γ point, dipole correction) then relaxed it for up to 12 steps, towards 0.12 eV/Å. Atoms tagged 0 stayed where the potentials put them, and those tagged 2 moved as one body. The undoped stacks' and crystalline oxides' values were calculated beforehand in the DFT code, with the same PAW files. A threshold shift is the vacuum step of a blank, which is the same stack with a layer of HfO₂, less this stack's.", "check_against_measurements": "This method missed its check: for six elements, differences between mean shifts were 0.32 V off, where 0.25 was allowed and predicting no change gives 0.44. That supports a large change's direction, and not its size. The other quantities are unchecked. Measured with Sc alone, in other stacks: −0.05 V for a whole film of its oxide, with fixed charge taken out (Adachi et al., ECS Transactions 11(4), 157, 2007).", "limits": "There is no silicon channel, gate metal or fixed charge, and the layer was put at the interface by hand. The potentials have no explicit long-range electrostatics. PET-MAD's energies favour large dipoles more than r²SCAN's do, so it probably exaggerates differences between layers. The slab's free faces can set its gap. The melt's height is fixed by an assumed volume for each oxide, which the added thickness mostly repeats.", "note": "This is one small glass. Its step scatters from glass to glass by 0.6 to 1.2 V, depending on the layer, so only the mean of many is a prediction. A state's shares are as the DFT code divides it among the atoms, and another division would give other shares.", "zero_of_the_shifts": "The blank only adds HfO₂ to HfO₂, which should shift nothing, yet its vacuum step lies 0.26 ± 0.05 V from that of the stack with no layer, for an unknown cause. So the zero of these shifts is unsure by about that much, and those from the blank were mostly more negative than the measured ones.", "threshold_shift_of_all_cells_V": {"mean": -0.437, "standard_error": 0.065, "cells": 128, "mean_from_the_stack_with_no_layer": -0.172}, "r2SCAN": {"vacuum_step_hafnia_less_silica_eV": -2.041, "slab_gap_eV": 3.954, "highest_filled_state_shares": {"O": 0.95, "Si": 0.03, "Hf": 0.0, "Sc": 0.0, "La": 0.02}, "lowest_empty_state_shares": {"O": 0.4, "Si": 0.0, "Hf": 0.58, "Sc": 0.01, "La": 0.0}, "threshold_shift_V": 0.675, "largest_force_left_eV_per_angstrom": 0.101, "dopants": {"La": {"effective_coordination_number": 5.42, "oxygen_bond_angstrom": 2.404, "share_of_its_oxygens_on_Si": 0.61, "share_of_its_oxygens_on_Hf": 0.43}, "Sc": {"effective_coordination_number": 4.84, "oxygen_bond_angstrom": 2.08, "share_of_its_oxygens_on_Si": 0.53, "share_of_its_oxygens_on_Hf": 0.47}}, "Si_O_Si_bridges": 39, "oxygens_on_one_Si": 18, "O_O_bonds": 0}, "structure_from_the_learned_potentials": {"cell_angstrom": [10.5, 10.5, 29.0], "elements": "O O O O O Si Si O Si Si Si Si O O O O O O Si O O O Si O Si Si O Si Si O O O O O O Si O O O O Si O O O O Si Si Si O O O Si Si Si O O O O O O O Si O O O Si O O Si Si O O Hf O O O Hf Hf O O O O Hf O O Hf O O Hf O Hf O O O Hf O O O O O Hf Hf O O O O O O O Hf O O O O O O O Hf Hf Hf Hf O O O O O Hf O O Hf Hf O O Hf Hf O O Hf Hf O Hf Hf O O O O Sc Sc O O La O La Sc O O O O La O O Sc La O", "tags": "00011101110100101100001110110011101000110001010010101100001001111000111112211211212111211122221112222112222221121112112221112222221211211211122111111111111111111111", "positions_angstrom": [[0.65, 7.372, 8.61], [7.923, 1.244, 8.838], [8.606, 9.774, 5.826], [3.27, 2.4, 15.739], [2.629, 10.438, 11.222], [7.478, 7.246, 9.97], [7.054, 9.508, 6.268], [6.256, 8.332, 10.169], [7.815, 2.838, 9.134], [5.576, 3.412, 11.047], [3.577, 5.791, 7.2], [6.169, 9.798, 10.89], [9.646, 9.429, 8.133], [1.666, 3.479, 5.274], [8.976, 7.829, 10.077], [0.365, 2.667, 7.372], [1.035, 3.874, 13.726], [1.416, 1.283, 18.138], [6.63, 6.561, 7.004], [2.725, 1.775, 6.895], [2.504, 6.864, 6.601], [7.392, 6.573, 8.448], [2.637, 10.102, 12.821], [0.352, 1.324, 11.18], [8.286, 3.404, 11.902], [6.426, 0.661, 8.576], [5.506, 0.316, 9.829], [0.656, 4.793, 12.409], [10.016, 9.482, 6.565], [9.395, 3.806, 5.501], [9.49, 4.459, 12.29], [7.353, 6.529, 11.419], [5.315, 9.667, 12.246], [0.58, 0.2, 6.382], [3.405, 6.689, 11.024], [1.262, 1.297, 7.385], [8.175, 3.65, 7.814], [7.003, 2.709, 5.574], [5.304, 2.112, 11.92], [4.254, 4.288, 10.733], [0.353, 3.848, 6.225], [1.536, 0.612, 8.813], [5.041, 6.431, 7.292], [7.528, 10.411, 11.484], [3.737, 4.37, 6.455], [2.545, 6.092, 16.859], [5.783, 1.675, 5.884], [3.136, 2.977, 5.89], [8.762, 3.141, 10.376], [4.432, 2.27, 5.157], [3.105, 8.591, 13.242], [7.929, 3.869, 6.227], [3.017, 5.313, 10.32], [1.273, 0.309, 10.39], [6.676, 9.743, 7.841], [6.801, 7.912, 6.098], [5.627, 1.62, 7.518], [6.175, 0.134, 5.442], [3.117, 7.224, 15.89], [0.434, 5.36, 6.842], [0.163, 8.031, 6.148], [10.215, 8.489, 9.309], [0.439, 9.362, 10.445], [6.28, 3.158, 9.589], [5.778, 8.259, 14.691], [0.928, 6.899, 7.054], [2.892, 5.455, 8.632], [7.207, 5.324, 6.117], [3.886, 1.081, 15.103], [0.56, 4.161, 15.289], [1.638, 4.684, 11.104], [1.804, 5.028, 15.901], [10.317, 2.478, 18.302], [1.56, 0.27, 21.83], [10.304, 8.375, 23.841], [6.846, 6.76, 20.128], [8.078, 5.291, 16.322], [3.307, 1.687, 22.314], [3.309, 6.525, 20.221], [10.229, 1.232, 20.11], [6.808, 0.317, 23.785], [1.147, 3.876, 19.072], [10.305, 6.935, 22.317], [3.626, 10.254, 15.993], [9.476, 5.816, 17.879], [8.546, 5.52, 19.65], [5.056, 8.05, 22.027], [3.588, 9.756, 19.123], [1.795, 0.036, 19.644], [6.817, 4.141, 11.904], [5.056, 9.523, 23.416], [8.567, 5.521, 21.831], [3.306, 0.318, 23.787], [8.553, 8.047, 22.029], [7.711, 8.483, 15.146], [7.391, 3.297, 16.546], [6.904, 1.644, 20.197], [6.802, 8.376, 23.843], [5.056, 2.801, 22.024], [6.808, 5.566, 23.786], [5.056, 4.273, 23.414], [1.561, 5.69, 19.675], [7.493, 6.21, 14.595], [10.309, 5.566, 23.791], [3.306, 5.568, 23.788], [3.307, 8.377, 23.841], [8.567, 0.27, 21.831], [1.559, 5.52, 21.832], [10.308, 0.315, 23.788], [10.143, 7.866, 17.879], [5.532, 1.53, 17.943], [8.557, 2.798, 22.028], [1.452, 6.751, 17.888], [10.301, 6.57, 20.165], [10.088, 8.547, 16.08], [1.556, 8.048, 22.03], [8.731, 8.854, 18.965], [6.811, 8.242, 18.423], [3.305, 6.938, 22.316], [6.804, 6.937, 22.317], [1.557, 9.523, 23.416], [6.97, 5.17, 18.258], [7.865, 7.355, 16.884], [8.754, 3.587, 19.353], [5.061, 0.274, 21.83], [10.308, 3.126, 23.838], [8.557, 9.522, 23.416], [6.805, 3.127, 23.84], [1.559, 2.798, 22.027], [1.559, 4.272, 23.416], [8.424, 0.211, 19.744], [3.309, 3.126, 23.84], [3.441, 5.254, 17.933], [5.027, 5.783, 19.4], [6.806, 1.688, 22.315], [0.77, 9.052, 19.006], [9.754, 5.127, 15.193], [8.56, 4.272, 23.415], [5.001, 0.482, 19.675], [5.095, 7.342, 18.016], [6.87, 3.047, 18.534], [10.308, 1.685, 22.314], [5.058, 5.523, 21.83], [3.333, 1.588, 20.2], [8.154, 2.155, 12.899], [6.511, 9.57, 16.908], [7.018, 1.016, 16.265], [4.589, 8.61, 16.251], [3.423, 0.794, 13.576], [5.528, 1.302, 14.946], [9.521, 0.16, 12.626], [0.178, 3.023, 16.379], [3.251, 2.825, 17.884], [6.304, 0.948, 13.081], [0.399, 6.345, 12.819], [1.108, 10.031, 13.433], [6.547, 9.669, 19.8], [8.48, 1.3, 18.004], [4.947, 7.369, 12.504], [7.84, 0.009, 14.709], [5.129, 3.807, 19.303], [8.689, 6.368, 12.968], [1.089, 7.927, 14.389], [8.967, 8.249, 13.545]]}, "structure_after_r2SCAN": {"cell_angstrom": [10.5, 10.5, 29.0], "elements": "O O O O O Si Si O Si Si Si Si O O O O O O Si O O O Si O Si Si O Si Si O O O O O O Si O O O O Si O O O O Si Si Si O O O Si Si Si O O O O O O O Si O O O Si O O Si Si O O Hf O O O Hf Hf O O O O Hf O O Hf O O Hf O Hf O O O Hf O O O O O Hf Hf O O O O O O O Hf O O O O O O O Hf Hf Hf Hf O O O O O Hf O O Hf Hf O O Hf Hf O O Hf Hf O Hf Hf O O O O Sc Sc O O La O La Sc O O O O La O O Sc La O", "tags": "00011101110100101100001110110011101000110001010010101100001001111000111112211211212111211122221112222112222221121112112221112222221211211211122111111111111111111111", "positions_angstrom": [[0.65, 7.372, 8.61], [7.923, 1.244, 8.838], [8.606, 9.774, 5.826], [3.415, 2.589, 15.59], [2.706, 10.452, 11.181], [7.499, 7.266, 9.945], [7.054, 9.508, 6.268], [6.298, 8.365, 10.136], [7.826, 2.838, 9.126], [5.604, 3.44, 11.024], [3.577, 5.791, 7.2], [6.221, 9.819, 10.868], [9.646, 9.429, 8.133], [1.666, 3.479, 5.274], [9.007, 7.823, 10.09], [0.365, 2.667, 7.372], [1.126, 3.985, 13.632], [1.616, 1.476, 18.01], [6.63, 6.561, 7.004], [2.725, 1.775, 6.895], [2.504, 6.864, 6.601], [7.392, 6.573, 8.448], [2.738, 10.168, 12.785], [0.464, 1.382, 11.176], [8.308, 3.464, 11.87], [6.426, 0.661, 8.576], [5.515, 0.331, 9.833], [0.685, 4.854, 12.304], [10.016, 9.482, 6.565], [9.395, 3.806, 5.501], [9.517, 4.523, 12.251], [7.349, 6.549, 11.389], [5.387, 9.688, 12.228], [0.58, 0.2, 6.382], [3.45, 6.692, 11.016], [1.262, 1.297, 7.385], [8.175, 3.65, 7.814], [7.003, 2.709, 5.574], [5.356, 2.136, 11.889], [4.278, 4.304, 10.724], [0.353, 3.848, 6.225], [1.536, 0.612, 8.813], [5.041, 6.431, 7.292], [7.588, 10.44, 11.433], [3.737, 4.37, 6.455], [2.731, 6.248, 16.718], [5.783, 1.675, 5.884], [3.136, 2.977, 5.89], [8.785, 3.163, 10.357], [4.432, 2.27, 5.157], [3.193, 8.66, 13.217], [7.929, 3.869, 6.227], [3.048, 5.325, 10.298], [1.333, 0.322, 10.385], [6.676, 9.743, 7.841], [6.801, 7.912, 6.098], [5.627, 1.62, 7.518], [6.175, 0.134, 5.442], [3.307, 7.367, 15.748], [0.434, 5.36, 6.842], [0.163, 8.031, 6.148], [10.236, 8.505, 9.312], [0.466, 9.388, 10.446], [6.299, 3.179, 9.571], [5.922, 8.388, 14.627], [0.928, 6.899, 7.054], [2.892, 5.455, 8.632], [7.207, 5.324, 6.117], [4.016, 1.228, 15.024], [0.718, 4.333, 15.186], [1.655, 4.697, 11.014], [2.0, 5.173, 15.759], [10.513, 2.663, 18.184], [1.767, 0.464, 21.685], [10.512, 8.569, 23.696], [7.043, 6.947, 19.988], [8.255, 5.453, 16.202], [3.515, 1.88, 22.169], [3.506, 6.71, 20.082], [10.43, 1.424, 19.979], [7.016, 0.51, 23.64], [1.342, 4.071, 18.925], [10.513, 7.129, 22.172], [3.765, 10.454, 15.985], [9.668, 5.995, 17.764], [8.743, 5.696, 19.512], [5.263, 8.243, 21.882], [3.788, 9.927, 19.02], [1.998, 0.222, 19.504], [6.838, 4.184, 11.871], [5.264, 9.717, 23.27], [8.775, 5.715, 21.686], [3.514, 0.511, 23.642], [8.761, 8.241, 21.884], [7.848, 8.611, 15.05], [7.578, 3.461, 16.421], [7.105, 1.835, 20.06], [7.01, 8.569, 23.698], [5.264, 2.995, 21.878], [7.015, 5.76, 23.641], [5.264, 4.466, 23.269], [1.759, 5.881, 19.53], [7.624, 6.325, 14.502], [10.517, 5.76, 23.646], [3.514, 5.762, 23.643], [3.515, 8.571, 23.696], [8.775, 0.463, 21.686], [1.766, 5.714, 21.686], [10.516, 0.509, 23.643], [10.332, 8.049, 17.756], [5.718, 1.714, 17.815], [8.764, 2.992, 21.883], [1.633, 6.922, 17.729], [10.506, 6.762, 20.027], [10.25, 8.728, 15.971], [1.763, 8.242, 21.885], [8.925, 9.047, 18.828], [6.998, 8.433, 18.298], [3.512, 7.131, 22.171], [7.012, 7.13, 22.172], [1.764, 9.716, 23.271], [7.162, 5.333, 18.138], [8.04, 7.506, 16.783], [8.946, 3.766, 19.227], [5.269, 0.468, 21.685], [10.516, 3.319, 23.693], [8.764, 9.715, 23.271], [7.012, 3.321, 23.695], [1.767, 2.992, 21.882], [1.766, 4.465, 23.27], [8.624, 0.395, 19.602], [3.516, 3.32, 23.695], [3.64, 5.434, 17.793], [5.225, 5.967, 19.258], [7.013, 1.882, 22.17], [0.975, 9.246, 18.867], [9.958, 5.363, 15.11], [8.767, 4.466, 23.27], [5.202, 0.658, 19.536], [5.284, 7.528, 17.893], [7.06, 3.226, 18.404], [10.515, 1.879, 22.169], [5.265, 5.716, 21.684], [3.542, 1.778, 20.054], [8.202, 2.223, 12.873], [6.671, 9.742, 16.806], [7.187, 1.184, 16.148], [4.732, 8.789, 16.164], [3.544, 0.858, 13.519], [5.659, 1.433, 14.872], [9.605, 0.245, 12.588], [0.313, 3.196, 16.259], [3.448, 3.003, 17.742], [6.388, 0.981, 13.019], [0.457, 6.42, 12.658], [1.213, 10.116, 13.404], [6.751, 9.86, 19.68], [8.671, 1.474, 17.872], [5.009, 7.382, 12.491], [7.965, 0.122, 14.614], [5.324, 3.993, 19.174], [8.783, 6.488, 12.844], [1.17, 7.973, 14.27], [9.099, 8.354, 13.456]]}, "run_times": ["melt and quench of 2 cells with the learned potential PET-MAD, 64 runs (164 atoms): 2,180 to 5,998 s each on 4 vCPUs (AMD EPYC, Intel Xeon).", "r²SCAN relaxation, 128 runs (164 atoms): 141 to 934 s each on 16 vCPUs (AMD EPYC, Intel Xeon).", "HSE06 single point, 4 runs (164 atoms): 595 to 769 s each on 16 vCPUs (AMD EPYC, Intel Xeon)."]}